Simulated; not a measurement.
{"formula": "Ni5Pt2GaSi2", "space_group": "P4/mbm", "property": "orbital make-up of the electronic states", "method": {"name": "r²SCAN, with Löwdin's projections of the states", "program": "our DFT code", "known_error": "In our tests on 61 crystals, our DFT code and VASP agreed within 0.05 eV on a centre and 1 point on a share nine times in ten, but another choice of orbitals often changes a share by 10 to 60% of itself, and typically moves a centre by 0.1 eV, or by 0.3 for an early metal's d and 0.7 for a metal's p."}, "notes": ["Our DFT code projects the states on free atoms' orbitals, made orthogonal by Löwdin's method, and our own script averages over energy, so counts and shares are approximate.", "A shell's centre is the mean energy of the middle 80% of its filled states, over all its element's atoms, and its marks are the means around their 10% and 90% points. Its count includes its share of the bonds, so a formally empty shell has one too.", "Energies are from the Fermi level, and states are counted down to −12 eV, or −17 for Ga 4s, Ga 4p and Si 3p. A shell may have gaps between its marks, so its centre is a mean and needn't be a level. Weight in a distant band can pull a mark far out, and the centre too.", "Densities of states are of both spins, and are converged to about 5%, except beside narrow peaks and in dips. Those at the Fermi level are averaged over about 0.1 eV, so beside a steep edge they take in its tail.", "The rest of the states lies in shells that aren't named, such as most elements' outer s, or in no orbital, as between the atoms. Most metals' empty p shells aren't projected on, so their neighbours' counts and shares take in part of that weight.", "These states are calculated without spin–orbit coupling, which would split Pt 5d."], "values": {"filled_shells": {"Ni 3d": {"electrons_per_atom": 8.9, "centre_eV": -2.14, "lower_mark_eV": -4.3, "upper_mark_eV": -0.8}, "Pt 5d": {"electrons_per_atom": 9.0, "centre_eV": -4.16, "lower_mark_eV": -6.5, "upper_mark_eV": -1.5}, "Ga 4s": {"electrons_per_atom": 1.3, "centre_eV": -7.36, "lower_mark_eV": -9.7, "upper_mark_eV": -2.8}, "Ga 4p": {"electrons_per_atom": 2.4, "centre_eV": -4.39, "lower_mark_eV": -8.4, "upper_mark_eV": -1.3}, "Si 3p": {"electrons_per_atom": 2.9, "centre_eV": -5.57, "lower_mark_eV": -8.4, "upper_mark_eV": -2.2}}, "states_at_the_fermi_level_per_eV_per_atom": 0.42, "mean_states_per_eV_per_atom_in_ranges_from_the_fermi_level": {"−1.5 to 0 eV": 1.08, "−0.3 to 0 eV": 0.28, "0 to 0.3 eV": 0.49, "0 to 1.5 eV": 0.39}, "shares_at_the_fermi_level_percent": {"Ni 3d": 59, "Pt 5d": 13, "Si 3p": 13, "Ga 4p": 9, "the rest": 5}, "states_at_the_fermi_level_per_eV_per_atom_of_its_element": {"Ni 3d": 0.5, "Pt 5d": 0.28, "Ga 4s": 0.017, "Ga 4p": 0.38, "Si 3p": 0.27}}, "structure": {"cell": {"a": 8.245, "c": 3.561}, "sites": [["Ni", "2c", 0, 0.5, 0.5], ["Ni", "8j", 0.0728, 0.201, 0.5], ["Pt", "4g", 0.1696, 0.6696, 0], ["Ga", "2a", 0, 0, 0], ["Si", "4g", 0.3733, 0.8733, 0]], "relaxed_in": "r²SCAN", "starting_structure": "a calculated one from the Alexandria database"}, "ground_state": {"method": "r²SCAN", "program": "our DFT code", "energy_above_hull_meV_per_atom": 82, "magnetic_order": "none"}, "notes_on_the_results": {"notes": ["Within 1.5 eV of the Fermi level the density of states, per eV and atom and averaged over about 0.1 eV, is highest (2.01) at the lower end of that range. Within 1.5 eV of the Fermi level it is lowest (0.20) at the upper end of that range."]}, "run_times": {"this_property": ["Our DFT code, r²SCAN single point with density of states (20 atoms, 250 k-points, 1,152-point k-mesh for the density of states): 60 s on 16 vCPUs (Intel Xeon)."]}}